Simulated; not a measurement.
{"formula": "BaLa2O4", "space_group": "Pnma", "property": "point defect", "of": {"defect": "La on Ba's site"}, "method": {"name": "DD-RSH-CAM supercell at one k-point, with the atoms held where r²SCAN left them after a search in PBEsol, and corrected for its size", "program": "VASP 6.6.1, with our DFT code for the band gap and the permittivities, and pydefect 0.10.1 for the correction", "known_error": "This sort of defect wasn't checked systematically, but donors' levels deeper than 0.1 eV were 0.4 eV from measured ones on average, and anion vacancies' 0.2 eV."}, "notes": ["Charges from +1 to −1 were calculated, in a supercell of 84 atoms whose images lie 10.7 Å apart. There, at one mean-value k-point, away from Γ, VASP relaxed eight defect structures with PBEsol, and then, with r²SCAN, the best at each charge that the defect held. A relaxation stops, often at its first step in the second functional, once it is predicted to gain under 4 meV more in the first or 8 meV in the second, and that gain is counted. One that runs out of steps may have up to 50 meV left. The size correction (after Kumagai and Oba) uses a static permittivity of 24 to 32 by axis.", "Only the nearest neighbours are listed, so longer bonds may be left out.", "In our tests on nine oxides of Zn, Cd or main-group metals, DD-RSH-CAM's gap was always wider than the measured one, by 0.7 eV on average. So this gap may be too wide, and levels may lie nearer one edge or both than is given.", "The remaining notes are on the crystal's structure and ground state.", "The gap in r²SCAN is typically 20 to 30% too narrow, by our tests."], "caution": "Some of these results are doubtful; see the notes after them.", "values": {"host_band_gap_eV": 5.71, "stable_charges": [1, 0], "further_charges_may_be_stable": true, "transition_levels": [{"charges": "+1/0", "above_valence_band_eV": null, "below_conduction_band_eV": null}]}, "structure": {"cell": {"a": 10.715, "b": 3.703, "c": 12.652}, "sites": [["Ba", "4c", 0.2508, 0.25, 0.1456], ["La", "4c", 0.0733, 0.25, 0.8851], ["La", "4c", 0.0844, 0.25, 0.3886], ["O", "4c", 0.0684, 0.25, 0.5778], ["O", "4c", 0.2852, 0.25, 0.8219], ["O", "4c", 0.3726, 0.25, 0.5164], ["O", "4c", 0.4915, 0.25, 0.2837]], "relaxed_in": "r²SCAN", "starting_structure": "a calculated one from the Materials Project"}, "ground_state": {"method": "r²SCAN", "program": "our DFT code", "energy_above_hull_meV_per_atom": 0, "magnetic_order": "none"}, "notes_on_the_results": {"notes": ["VASP then ran DD-RSH-CAM on two of the defect's structures and on the perfect cell, with the atoms held. Those are the states that were stable in r²SCAN or might become so, and the hybrid hasn't tested any other charge. The valence-band top is the perfect cell's highest level, moved by r²SCAN's step from its k-point to the true top, and the gap of 5.7 eV is DD-RSH-CAM's by our DFT code. DD-RSH-CAM's share of exact exchange falls from 100% at short range to 24% at long range, which is the inverse of the crystal's electronic permittivity, and is half way between at 0.4 Å.", "As the Fermi level rises through the gap, the defect's charge goes from +1 to 0. (+1/0) isn't settled: at a charge of 0, the search for a trapped electron found only one that has at most a quarter of its orbital on any one atom, and whose depth this method can't give. It isn't known whether the defect can turn negative.", "Counting from the valence-band top, the study from r²SCAN's energies, in HSE06's gap of 4.5 eV, has (+1/0) not settled.", "At a charge of +1, it has 7 O at 2.42 to 2.86 Å, where Ba had 8 O at 2.80 to 3.12 Å (of which 1 O is now 3.43 Å away).", "In DD-RSH-CAM some of the charge is in a band at a charge of 0, so that state is left out.", "Where La has a partly filled d or f shell, its levels are less sure, since its structures and spins are r²SCAN's, and a hybrid too can misplace such a shell. Much of the conduction-band bottom lies on La, whose 4f levels r²SCAN misplaces, so the defect's levels are less sure than usual. At a charge of −1 the extra electrons spread widely from each of the search's usual starting structures that settled in PBEsol, whose conduction band lies too low. So four distorted starting structures were relaxed again at a k-point where that band lies 0.54 eV higher. None gave a settled structure with those electrons localised in the gap. A DX centre isn't ruled out.", "These further numbers aren't settled. A state at a charge of 0 isn't counted, since some of the charge is in a band. If it is counted, then by DD-RSH-CAM's own states, at +1 and 0, (+1/0) lies 0.20 eV below the conduction-band bottom. The energy of an electron in a wide orbital depends on the cell. At its one k-point, the perfect crystal's lowest empty level lies 0.25 eV above the conduction-band bottom, and the electron gains up to 0.37 eV by exchange with itself.", "The remaining notes are on the crystal's structure and ground state.", "Learned potentials relaxed some other structures of this formula and put them higher, and DFT didn't calculate them, so one may still be lower."]}, "run_times": {"this_property": ["Our DFT code, r²SCAN DFPT permittivity and Born charges with their ground state (28 atoms, 20 k-points, further k-points of its own for the field's response): 27 s on 16 vCPUs (AMD EPYC).", "Our DFT code, RPA@r²SCAN dielectric matrix at one q-point with its ground state (28 atoms, 3 k-points, 2,094 empty bands, 100 eV screening cutoff): 95 s on 16 vCPUs (AMD EPYC).", "Our DFT code, DD-RSH-CAM single point (28 atoms, 12 k-points): 3.2 min on 16 vCPUs (AMD EPYC).", "Our DFT code, DD-RSH-CAM's screened stand-in single point with band energies (28 atoms, 12 k-points, bands at 2 k-points): 4.5 min on 16 vCPUs (AMD EPYC).", "Our DFT code, r²SCAN single point (28 atoms, 20 k-points): 31 s on 4 vCPUs (AMD EPYC).", "Our DFT code, HSE06 single point with band energies (28 atoms, 12 k-points, bands at 2 k-points): 4.3 min on 16 vCPUs (AMD EPYC).", "Our DFT code, r²SCAN single point with band energies (28 atoms, 48 k-points, bands at 4 k-points): 13 s on 16 vCPUs (AMD EPYC).", "Our DFT code, r²SCAN DFPT Γ-point phonons, permittivity and Born charges with their ground state (28 atoms, 20 k-points, further k-points of its own for the field's response): 88 s on 16 vCPUs (AMD EPYC).", "pydefect, finite-size charge corrections, 14 runs: 2 to 4 s each on 4 vCPUs, summing to 35 s.", "Its runs, timed or not, include those on the perfect crystal, and the semilocal search for the defect's structures."]}}